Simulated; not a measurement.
{"formula": "Sr4AuSn", "space_group": "C2/c", "property": "electric field gradients and quadrupole couplings", "method": {"name": "r²SCAN", "program": "dft", "known_error": "In our tests on 74 crystals, 83 quadrupole couplings of various elements lay typically 10% from the measured ones, and within 25% four times in five, though small ones can be far off."}, "notes": ["The gradients are for atoms at rest. Vzz is the tensor's principal value of largest size. A coupling is the size of eQVzz/h, for the isotope's tabulated quadrupole moment Q (Stone, IAEA, INDC(NDS)-0833, 2021). A site's number counts its element's sites in the structure's order. The gradients are calculated with harder PAW data than usual, which can change the gradients at elements other than Au by about a tenth.", "Spin–orbit coupling is left out, which can move the gradients at and beside Au and Sn. In our tests it moved some heavy elements' by next to nothing, and Bi's in Bi₂Se₃ by over half."], "caution": "Some of these results are doubtful; see the notes after them.", "structure": {"cell": {"a": 10.341, "b": 14.984, "c": 7.449, "beta": 124.86}, "sites": [["Sr", "8f", 0.1216, 0.1804, 0.0919], ["Sr", "8f", 0.2059, 0.4452, 0.2716], ["Au", "4e", 0, 0.0041, 0.25], ["Sn", "4e", 0, 0.6344, 0.25]], "relaxed_in": "r²SCAN", "starting_structure": "a calculated one from the Alexandria database"}, "values": {"sites": {"Sr1": {"Vzz_1e21_V_per_m2": 3.87, "asymmetry": 0.84, "isotope": "87Sr", "quadrupole_coupling_size_MHz": 28.5, "highest_NQR_line_MHz": 4.47}, "Sr2": {"Vzz_1e21_V_per_m2": 5.76, "asymmetry": 0.79, "isotope": "87Sr", "quadrupole_coupling_size_MHz": 42.4, "highest_NQR_line_MHz": 6.71}, "Sn": {"Vzz_1e21_V_per_m2": 9.39, "asymmetry": 0.02}}}, "ground_state": {"method": "r²SCAN", "program": "dft", "energy_above_hull_meV_per_atom": 92, "magnetic_order": "none"}, "notes_on_the_results": {"notes": ["At Au, a coarser mesh of k-points changes the gradient by 7%.", "By Löwdin's projections, Au's d orbitals hold 9.69 electrons, and dxy + dx²−y² − (dxz + dyz)/2 − dz² is +0.01, with z along the axis of Vzz. These counts move charge from anions to cations, so they compare only between sites with like neighbours, and to about 0.03 electron. A positive imbalance makes Vzz more positive, but uneven p orbitals, which aren't counted, often outweigh it.", "At Sr1, Sr2 and Sn, a coarser mesh of k-points may change the gradient by up to a quarter, or by 0.04 × 10²¹ V/m² where it is small.", "Where the asymmetry is near 1, Vzz's sign and axis say little."]}, "run_times": {"this_property": ["r²SCAN single point with electric field gradients, 2 runs (12 atoms, 800 eV cutoff): 69 s (245 k-points) and 75 s (441 k-points) on 16 vCPUs.", "r²SCAN single point (12 atoms, 224 k-points): 22 s on 16 vCPUs (AMD EPYC).", "Together these used 44 vCPU-minutes."]}}